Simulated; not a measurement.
{"formula": "Al2Ti5N3", "space_group": "R-3m", "property": "orbital make-up of the electronic states", "method": {"name": "r²SCAN, with Löwdin's projections of the states", "program": "our DFT code", "known_error": "In our tests on 61 crystals, our DFT code and VASP agreed within 0.05 eV on a centre and 1 point on a share nine times in ten, but another choice of orbitals often changes a share by 10 to 60% of itself, and typically moves a centre by 0.1 eV, or by 0.3 for an early metal's d and 0.7 for a metal's p."}, "notes": ["Our DFT code projects the states on free atoms' orbitals, made orthogonal by Löwdin's method, and our own script averages over energy, so counts and shares are approximate.", "A shell's centre is the mean energy of the middle 80% of its filled states, over all its element's atoms, and its marks are the means around their 10% and 90% points. Its count includes its share of the bonds, so a formally empty shell has one too.", "What a shell has below the lowest energy that is counted, as in the 2s bands of N, O and F, is left out, so its count can be short.", "Energies are from the Fermi level, and states are counted down to −12 eV. A shell may have gaps between its marks, so its centre is a mean and needn't be a level. Weight in a distant band can pull a mark far out, and the centre too.", "Densities of states are of both spins, and are converged to about 5%, except beside narrow peaks and in dips. Those at the Fermi level are averaged over about 0.1 eV, so beside a steep edge they take in its tail.", "The rest of the states lies in shells that aren't named, such as most elements' outer s, or in no orbital, as between the atoms. Most metals' empty p shells aren't projected on, so their neighbours' counts and shares take in part of that weight."], "structure": {"cell": {"a": 2.98, "c": 48.135}, "sites": [["Al", "6c", 0, 0, 0.0959], ["Ti", "3a", 0, 0, 0], ["Ti", "6c", 0, 0, 0.1909], ["Ti", "6c", 0, 0, 0.2837], ["N", "3b", 0, 0, 0.5], ["N", "6c", 0, 0, 0.3592]], "relaxed_in": "r²SCAN", "starting_structure": "a calculated one, made by putting other elements into a structure from the Materials Project or the Crystallography Open Database and relaxing it with the learned potential PET-OMat"}, "values": {"filled_shells": {"Al 3p": {"electrons_per_atom": 2.3, "centre_eV": -2.93, "lower_mark_eV": -6.7, "upper_mark_eV": -1.1}, "Ti 3d": {"electrons_per_atom": 2.7, "centre_eV": -2.72, "lower_mark_eV": -6.1, "upper_mark_eV": -0.3}, "N 2p": {"electrons_per_atom": 4.1, "centre_eV": -5.54, "lower_mark_eV": -6.9, "upper_mark_eV": -4.4}}, "states_at_the_fermi_level_per_eV_per_atom": 0.53, "mean_states_per_eV_per_atom_in_ranges_from_the_fermi_level": {"−1.5 to 0 eV": 0.48, "−0.3 to 0 eV": 0.5, "0 to 0.3 eV": 0.43, "0 to 1.5 eV": 0.58}, "shares_at_the_fermi_level_percent": {"Ti 3d": 85, "N 2p": 6, "Al 3p": 5, "the rest": 4}, "states_at_the_fermi_level_per_eV_per_atom_of_its_element": {"Al 3p": 0.12, "Ti 3d": 0.89, "N 2p": 0.11}}, "ground_state": {"method": "r²SCAN", "program": "our DFT code", "energy_above_hull_meV_per_atom": 9, "magnetic_order": "none"}, "notes_on_the_results": {"notes": ["Within 1.5 eV of the Fermi level the density of states, per eV and atom and averaged over about 0.1 eV, is highest (1.05) at +1.35 eV. Within 1.5 eV of the Fermi level it is lowest (0.24) at +0.45 eV."]}, "run_times": {"this_property": ["Our DFT code, r²SCAN single point with density of states (10 atoms, 14×14×14 k-mesh, 25×25×25 k-mesh for the density of states): 50 s on 16 vCPUs (AMD EPYC)."]}}